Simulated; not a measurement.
{"formula": "EuRhSi3", "space_group": "I4mm", "property": "Mössbauer parameters", "of": {"nucleus": "151Eu"}, "method": {"name": "r²SCAN", "program": "dft", "known_error": "In our tests its isomer shifts missed 26 measured ones by 1.3 mm/s on average, of a range of 14."}, "notes": ["The parameters are for atoms at rest. Velocities are for the γ ray of 21.54 keV. The coupling is eQVzz, for the ground level's tabulated quadrupole moment Q of +903 mb (Stone, IAEA, INDC(NDS)-0833, 2021).", "The isomer shift is against EuF₃, from the density at the nucleus by a straight line that is fitted to the measured shifts of 26 sites. It spreads the shifts of Eu(II) about half as widely again as they are measured. For Eu(III) it has held only in oxides and a fluoride. Beside Cl and Br, r²SCAN left that ion partly divalent, and its shift 4 mm/s too low. We haven't compared this nucleus's calculated couplings with measured ones.", "Spin–orbit coupling is left out, which can move the gradients at and beside Eu. In our tests it moved some heavy elements' by next to nothing, and Bi's in Bi₂Se₃ by over half.", "The gradients are those of the magnetic state, whose order, uneven filling of the orbitals or slight distortion can give a site a gradient or an asymmetry that the structure's symmetry forbids.", "In a metal, Eu that is really trivalent or of intermediate valence can come out too nearly divalent, with a shift that is several mm/s too low.", "The remaining notes are on the crystal's structure and ground state.", "r²SCAN puts Eu's filled 4f levels too high, which narrows the gap of a compound of divalent Eu or closes it, and its volume can be 5% too small. It also binds trivalent Eu too weakly, by about 0.6 eV for each Eu atom beyond its usual error, in our test against measurement.", "r²SCAN can choose the wrong magnetic order in a metal."], "values": {"sites": {"Eu": {"isomer_shift_mm_per_s": -7.7, "quadrupole_coupling_mm_per_s": 4.85, "Vzz_1e21_V_per_m2": 3.86, "asymmetry": 0, "Vzz_axis": "along c (towards a neighbouring Rh)"}}}, "structure": {"cell": {"a": 4.2, "c": 9.883}, "sites": [["Eu", "2a", 0, 0, 0], ["Rh", "2a", 0, 0, 0.347], ["Si", "2a", 0, 0, 0.5869], ["Si", "4b", 0, 0.5, 0.2382]], "relaxed_in": "r²SCAN", "starting_structure": "a calculated one from the Materials Project"}, "ground_state": {"method": "r²SCAN", "program": "dft", "energy_above_hull_meV_per_atom": 0, "magnetic_order": "antiferromagnetic"}, "notes_on_the_results": {"notes": ["No hyperfine field is given, since in our tests at Eu and Gd its contact part was 3 to 8 times the whole measured field."]}, "run_times": {"this_property": ["r²SCAN single point with electric field gradients, 2 runs (10 atoms, spin-polarised): 56 s (1,152 k-points) and 88 s (2,250 k-points) on 16 vCPUs (AMD EPYC)."]}}